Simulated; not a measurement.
{"material": "amorphous Ge₃₅Sb₂₁Se₄₄", "family": "infrared chalcogenide glasses", "design": {"base": "Se", "second": "Ge", "second_percent": 35, "third": "Sb", "third_percent": 21, "fourth": null, "fourth_percent": 0}, "nominal_atomic_percent": {"Ge": 35.0, "Sb": 21.0, "Se": 44.0}, "method": "One cell of this glass, which learned potentials quenched from the melt and DFT then relaxed. One cell's values scatter about the glass's. The melts were cooled under a load, which was chosen to bring six trial glasses near their measured densities. So fast a quench leaves more disorder than a real glass has, and the composition may really crystallise or unmix. VASP then calculated the cells in r²SCAN+rVV10 at one k-point, without spin. A cell counts as relaxed if no force is over 0.15 eV/Å. A learned potential proposes how the ions follow a strain or a field, and directions in which it slides are pinned. That can leave one cell's modulus a fifth too high. The moduli are Voigt's averages, an upper bound. Neighbours are counted within 0.4 Å of the sum of their covalent radii but not across four-membered rings, and their means are over the atoms. The mean bond length averages each kind of bond's median. The formation energy is from the elements' crystals and molecules, whose runs had their own cutoff and k-meshes, with no correction. The electrons' responses are plain r²SCAN's. The spectrum is of independent electrons on a finer mesh, with the empty bands raised by HSE06's shift. Tauc's line is fitted where α is 100,000 to 400,000 per cm. The index is at 1550 nm, from that spectrum alone. The index leaves out the defects' absorption, below the Tauc gap or under 0.25 eV in r²SCAN. A nearly gapless cell's index can be a fifth from the others'.", "check_against_measurements": {"summary": "Against measurements on chalcogenide films and glasses, this method's mean error, and its root-mean-square error in a change, were: density 3% low and 4% (32 cases, and 1 with no value); Young's modulus 14% low and 20% (32 cases); index 7% high and 11% (18 cases); dielectric constant κ 4% high and 24% (8 cases, and 2 with no value); Tauc gap 22% low and 29% (27 cases). Over amorphous materials of all sorts, they were 1% high and 2% for 50 bond lengths, and 1% high and 13% for 53 coordination numbers. Between like materials the Tauc gap did no better than predicting no change. There were too few cases to judge dielectric constant κ. No formation energy or thermal conductivity was compared.", "properties": {"density": {"bar": "met", "least_change_taken_as_resolved": "10%"}, "Young's modulus": {"bar": "missed, with an error in a change of 20%, against a bar of 13% and 44% for predicting no change", "least_change_taken_as_resolved": "22%"}, "refractive index": {"bar": "missed, with an error in a change of 11%, against a bar of 3.5% and 22% for predicting no change", "least_change_taken_as_resolved": "13%"}, "mean bond length": {"bar": "missed, with an error in a change of 2.7% among films, against a bar of 2% and 22% for predicting no change", "least_change_taken_as_resolved": "4%"}, "mean coordination number": {"bar": "missed, with an error in a change of 13% (15% among films), against a bar of 10% and 69% for predicting no change", "least_change_taken_as_resolved": "17%"}}, "failed": {"Tauc gap, between like materials": "an error in a change of 29%, against a bar of 9% and 24% for predicting no change"}}, "atoms_in_the_cell": {"Ge": 36, "Sb": 22, "Se": 45}, "density_g_per_cm3": 4.962, "youngs_modulus_gpa": 23.409, "mean_coordination": 2.971, "mean_bond_length_angstrom": 2.577, "formation_energy_ev_per_atom": -0.078, "refractive_index": 4.068, "tauc_gap_ev": 0.466, "bulk_modulus_gpa": 19.4, "shear_modulus_gpa": 9.011, "hse06_gap_between_levels_at_gamma_ev": 0.686, "failures": ["It gave no response to a field. The electrons didn't reach self-consistency."], "structure_from_the_learned_potential": {"cubic_cell_side_angstrom": 14.277, "positions_angstrom": {"Ge": [[1.289, 9.201, 13.14], [12.471, 13.434, 5.731], [5.592, 8.791, 5.355], [3.295, 7.251, 2.076], [5.175, 5.838, 7.646], [2.694, 10.5, 0.462], [7.468, 5.91, 1.052], [12.31, 10.981, 6.192], [11.755, 13.175, 9.526], [4.462, 13.307, 8.766], [9.979, 10.937, 14.253], [8.549, 11.37, 2.033], [13.654, 13.642, 11.161], [11.415, 5.57, 12.411], [8.138, 0.615, 8.742], [9.643, 11.864, 4.251], [0.269, 0.356, 5.195], [0.091, 8.072, 7.751], [9.212, 2.842, 14.011], [7.325, 10.917, 7.916], [10.241, 6.109, 8.05], [6.301, 13.146, 5.391], [3.177, 0.85, 7.45], [2.339, 3.626, 1.145], [6.11, 4.838, 11.779], [3.536, 0.367, 4.046], [12.394, 6.083, 5.287], [6.826, 7.488, 12.069], [3.291, 6.156, 4.448], [5.524, 13.107, 1.415], [5.753, 2.403, 0.626], [11.385, 6.48, 1.567], [10.951, 1.833, 12.483], [7.869, 6.755, 8.724], [2.88, 4.111, 9.559], [7.574, 10.33, 10.422]], "Sb": [[13.334, 0.937, 13.412], [10.795, 10.881, 8.422], [13.549, 11.498, 1.674], [11.198, 8.529, 13.776], [0.619, 3.493, 4.049], [2.312, 8.452, 9.24], [6.754, 3.136, 8.231], [11.848, 9.805, 11.139], [2.28, 6.623, 12.926], [8.966, 12.741, 6.875], [12.325, 7.528, 9.42], [0.167, 11.003, 11.367], [1.611, 11.222, 8.859], [0.843, 3.088, 12.672], [9.734, 14.225, 10.916], [10.547, 3.504, 7.36], [2.536, 0.92, 11.796], [8.217, 12.125, 12.428], [6.439, 9.612, 1.836], [9.297, 2.884, 2.471], [0.159, 3.751, 9.967], [5.23, 11.129, 13.977]], "Se": [[13.148, 6.893, 3.236], [0.57, 2.385, 6.396], [5.103, 11.586, 7.05], [5.507, 9.276, 11.105], [7.222, 1.77, 13.169], [12.317, 4.643, 0.254], [9.372, 5.54, 2.732], [4.44, 4.261, 0.028], [3.254, 3.711, 3.61], [1.363, 12.545, 0.558], [0.444, 1.125, 2.943], [7.957, 8.274, 0.039], [11.371, 3.537, 10.905], [7.986, 4.487, 10.087], [10.676, 7.436, 6.125], [4.668, 12.338, 3.548], [5.731, 6.275, 4.987], [8.857, 8.19, 10.679], [6.456, 13.682, 10.018], [1.362, 6.002, 1.099], [11.277, 10.14, 4.234], [0.062, 5.916, 6.683], [5.236, 1.059, 5.912], [11.822, 12.5, 0.007], [4.274, 5.957, 10.326], [3.313, 4.236, 7.207], [13.678, 9.04, 0.479], [0.925, 0.547, 9.729], [3.847, 7.978, 7.158], [13.981, 6.226, 10.985], [2.424, 9.455, 2.6], [3.506, 11.978, 10.507], [4.359, 7.706, 14.141], [10.988, 13.908, 3.939], [4.246, 2.282, 10.4], [7.853, 13.62, 1.566], [11.656, 3.84, 5.031], [4.125, 0.711, 0.877], [8.237, 3.966, 6.271], [2.18, 13.311, 5.827], [7.74, 8.941, 6.646], [12.106, 0.439, 7.717], [6.737, 2.817, 2.765], [8.809, 5.126, 13.333], [0.125, 9.866, 6.138]]}}, "structure_relaxed_by_dft": {"cubic_cell_side_angstrom": 14.359, "positions_angstrom": {"Ge": [[1.332, 9.039, 12.79], [12.455, 13.494, 5.718], [5.353, 8.763, 5.279], [3.385, 7.123, 1.958], [5.082, 6.029, 7.656], [2.967, 10.273, 0.067], [7.586, 6.031, 0.974], [12.272, 11.059, 6.335], [11.604, 13.64, 9.49], [4.454, 13.25, 8.78], [10.575, 11.328, 0.391], [8.676, 11.505, 2.081], [13.551, 13.902, 11.041], [11.523, 5.731, 12.627], [7.967, 0.556, 8.791], [9.624, 11.886, 4.363], [0.214, 0.276, 5.224], [14.296, 8.024, 7.934], [9.23, 2.921, 14.081], [7.207, 10.751, 7.701], [10.49, 6.195, 8.256], [6.232, 13.059, 5.337], [3.235, 0.782, 7.514], [2.314, 3.531, 1.151], [6.133, 5.072, 11.928], [3.474, 0.303, 4.136], [12.49, 6.129, 5.393], [6.943, 7.624, 12.034], [3.165, 6.184, 4.344], [5.489, 13.087, 1.472], [5.766, 2.335, 0.676], [11.493, 6.611, 1.619], [10.981, 2.023, 12.522], [8.014, 6.72, 8.727], [2.922, 4.128, 9.626], [7.566, 10.542, 10.286]], "Sb": [[13.28, 0.978, 13.369], [10.681, 11.254, 8.544], [14.316, 11.075, 1.972], [11.466, 8.903, 13.848], [0.548, 3.386, 3.949], [2.134, 8.527, 9.42], [6.669, 3.107, 8.365], [11.926, 10.362, 11.29], [2.391, 6.461, 12.949], [8.802, 12.813, 6.847], [12.365, 7.59, 9.73], [0.186, 11.541, 11.806], [1.331, 11.303, 9.137], [0.765, 3.088, 12.715], [9.636, 0.24, 11.002], [10.582, 3.592, 7.533], [2.425, 0.881, 11.786], [9.54, 11.947, 12.293], [6.647, 9.715, 1.545], [9.35, 3.01, 2.457], [0.187, 3.8, 10.003], [5.434, 11.334, 13.834]], "Se": [[13.298, 6.851, 3.326], [0.557, 2.353, 6.328], [4.984, 11.591, 6.962], [5.539, 9.393, 11.253], [7.268, 1.776, 13.295], [12.336, 4.655, 0.348], [9.395, 5.639, 2.771], [4.43, 4.155, 0.059], [3.185, 3.738, 3.65], [1.756, 12.365, 0.643], [0.462, 0.965, 2.94], [8.196, 8.325, 14.269], [11.431, 3.792, 11.029], [7.924, 4.545, 10.175], [10.784, 7.484, 6.272], [4.459, 12.371, 3.544], [5.554, 6.237, 5.021], [8.884, 8.226, 10.632], [6.388, 13.555, 10.125], [1.417, 5.913, 1.039], [11.336, 10.199, 4.338], [0.124, 5.957, 6.721], [5.296, 0.949, 5.974], [12.586, 12.554, 0.665], [4.227, 6.017, 10.456], [3.304, 4.29, 7.293], [13.99, 8.886, 0.337], [0.85, 0.686, 9.67], [3.641, 8.111, 7.237], [14.162, 6.249, 11.107], [2.721, 9.432, 2.339], [3.404, 12.028, 10.551], [4.511, 7.536, 14.168], [10.974, 13.919, 3.919], [4.211, 2.218, 10.462], [7.759, 13.73, 1.873], [11.649, 3.897, 5.179], [4.132, 0.639, 0.926], [8.227, 3.891, 6.451], [2.108, 13.316, 5.925], [7.631, 8.944, 6.159], [11.956, 0.618, 7.55], [6.787, 2.869, 2.779], [8.919, 5.192, 13.355], [14.343, 9.887, 6.379]]}}, "run_times": ["melt and quench on a learned NEP in LAMMPS, and an anneal on PET-MAD-S 1.6, 6 runs (97 to 103 atoms): 1,089 to 1,382 s each on 4 vCPUs (AMD EPYC).", "r²SCAN+rVV10 relaxation in VASP, 6 runs (97 to 103 atoms): 425 to 3,477 s each on 16 vCPUs (AMD EPYC).", "r²SCAN response to a field in VASP, 3 runs (97 to 103 atoms): 2,613 to 4,188 s each on 16 vCPUs (AMD EPYC, Intel Xeon).", "r²SCAN+rVV10 force constants in VASP, 3 runs (97 to 103 atoms): 538 to 607 s each on 16 vCPUs (AMD EPYC).", "r²SCAN+rVV10 elastic constants in VASP, 6 runs (97 to 103 atoms): 620 to 1,033 s each on 16 vCPUs (AMD EPYC, Intel Xeon).", "HSE06 levels in VASP, 4 runs (97 to 103 atoms): 174 to 256 s each on 16 vCPUs (AMD EPYC).", "r²SCAN optical spectrum in VASP, 4 runs (97 to 103 atoms): 306 to 760 s each on 16 vCPUs (AMD EPYC, Intel Xeon).", "r²SCAN response to a field in VASP, with no result: 5,155 s on 16 vCPUs (AMD EPYC)."]}